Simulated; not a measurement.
{"formula": "KRh2SbP", "space_group": "I4mm", "property": "relaxed structure and formation energy", "method": {"name": "r²SCAN", "program": "dft", "known_error": "On compounds other than oxides and halides in our tests, it missed measured formation enthalpies by 0.06 eV per atom and volumes by 1.6% on average. Its competing phases and elements may have used any of our builds. Put on one zero, their energies agreed within 0.13 meV per atom in nine of ten, but about one magnetic run in fifty ended in another state."}, "notes": ["A learned potential took the relaxation's first steps, and DFT finished it. No distortion of lower symmetry was looked for, except any that an order of spins or orbitals brings, so the crystal may be unstable against one.", "The values with spin–orbit coupling rest on a further run, with no atom moved. All the others leave it out.", "The hull is built from a list of measured and predicted phases of these elements, in the same method. Most of those were relaxed by a learned potential and then loosely by DFT, which in a few left the potential's cell as it was.", "In our tests the cohesive energies of 22 transition metals missed by 0.4 eV per atom on average, and a compound carries its elements' errors in proportion.", "The states at the Fermi level are averaged over about 0.1 eV.", "The formation energy is relative to bcc K, fcc Rh, rhombohedral Sb and black P (measured enthalpies usually start from red P or else from white P, which lies higher).", "Our list of phases has no other structure of this formula, so none was compared."], "values": {"formation_energy_eV_per_atom": -0.732, "energy_above_hull_meV_per_atom": 8, "cohesive_energy_eV_per_atom": 4.26, "band_gap_eV": 0.0, "states_at_fermi_level_per_eV_per_atom": 0.27, "unenhanced_sommerfeld_coefficient_mJ_per_K2_per_mol_of_atoms": 0.65, "density_g_per_cm3": 5.82, "volume_Å3_per_atom": 22.7, "magnetic_order": "none", "formation_energy_with_spin_orbit_eV_per_atom": -0.729, "band_gap_with_spin_orbit_eV": 0.0, "states_at_fermi_level_with_spin_orbit_per_eV_per_atom": 0.28, "dimensions_of_bonding": 3, "is_polar": true, "nearest_neighbours_Å": {"Rh–P": 2.29, "Rh–Sb": 2.62, "K–P": 3.44}, "neighbours": {"K": "4 P at 3.44 Å, 4 Rh at 3.66 Å and 4 Sb at 3.66 Å", "Rh": "2 P at 2.29 Å (122° apart), 2 Sb at 2.62 Å and 4 Rh at 2.83 Å", "Sb": "4 Rh at 2.62 Å and 4 K at 3.66 Å", "P": "4 Rh at 2.29 Å and 4 K at 3.44 Å [PRh₄K₄ square antiprism]"}, "lowest_mixture_of_other_formulas": [{"formula": "Rh2P", "space_group": "Fm-3m", "share_of_atoms": 0.6, "formation_energy_eV_per_atom": -0.844, "structure_is_from": "the Materials Project"}, {"formula": "KSb", "space_group": "P2_1/c", "share_of_atoms": 0.4, "formation_energy_eV_per_atom": -0.583, "structure_is_from": "the Materials Project"}], "energy_above_that_mixture_meV_per_atom": 8}, "structure": {"cell": {"a": 4.006, "c": 14.141}, "sites": [["K", "2a", 0, 0, 0], ["Rh", "4b", 0, 0.5, 0.2166], ["Sb", "2a", 0, 0, 0.3356], ["P", "2a", 0, 0, 0.6378]], "relaxed_in": "r²SCAN", "before_relaxation": {"source": "a calculated one from the Open Quantum Materials Database", "space_group": "I4mm", "cell": {"a": 4.044, "c": 14.185}, "sites": [["K", "2a", 0, 0, 0], ["Rh", "4b", 0, 0.5, 0.2161], ["Sb", "2a", 0, 0, 0.3356], ["P", "2a", 0, 0, 0.6365]]}}, "notes_on_the_results": {"notes": ["No lower state came from starting with parallel spins."]}, "run_times": {"relaxation_and_ground_state": ["The learned potential PET-MAD, first guess at the structure, which DFT may not use (5 atoms): 7 s on 4 vCPUs (AMD EPYC).", "r²SCAN single point, 5 runs (5 atoms): from 4 s (72 k-points, spin-polarised) to 8 s (800 k-points) on 4 vCPUs (AMD EPYC), summing to 31 s.", "r²SCAN relaxation (5 atoms, 400 k-points, 5 steps): 9 s on 4 vCPUs (AMD EPYC).", "r²SCAN single point with band energies (5 atoms, 400 k-points, bands at 172 k-points): 11 s on 4 vCPUs (AMD EPYC).", "r²SCAN single point with density of states (5 atoms, 147 k-points, 1,176-point k-mesh for the density of states): 8 s on 4 vCPUs (AMD EPYC).", "r²SCAN+SOC single point with density of states (5 atoms, 147 k-points, 1,176-point k-mesh for the density of states): 9 s on 16 vCPUs (AMD EPYC).", "Together these used 6.8 vCPU-minutes."]}}